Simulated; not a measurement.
{"defect": "a vacancy of O", "passivant": "F", "place": "1.2 Å into the amorphous Al₂O₃ from interface 1, amorphous Al₂O₃ under amorphous SiO₂", "stack": "amorphous Al₂O₃ on amorphous SiO₂", "series": ["the passivants of one O vacancy (at O118, a vacancy of O) in a stack of amorphous Al₂O₃ on amorphous SiO₂, by the passivant", "F at the O vacancy of amorphous Al₂O₃ in a stack of amorphous Al₂O₃ on amorphous SiO₂, by its depth at interface 1, amorphous Al₂O₃ under amorphous SiO₂"], "model": "The clean cell has 235 atoms and is 11.0 × 11.0 Å in the plane. It repeats 11 Å of amorphous Al₂O₃ and 13 Å of amorphous SiO₂, with no vacuum. The periodic stack has 11 Å of amorphous Al₂O₃ and 13 Å of amorphous SiO₂, with two abrupt interfaces and no hydrogen. Both glasses were melted and quenched together, with walls to keep their cations from mixing, on the learned potential NEP89, and then annealed on the learned potential PET-MAD, while a restraint kept the layers from polarising along the normal. This one was chosen from 8 that r²SCAN relaxed, by their energies, gaps, built-in fields and odd coordinations. r²SCAN aged it by keeping whichever of 140 local disturbances lowered it, and relaxed its atoms and its period at a fixed area. It is one model of many possible local structures.", "method": "Plane-wave PAW DFT in our DFT code, with waves that fade out about a cutoff of 510 eV and end at 561, the one k-point (¼, ¼, ¼) and 0.01 eV of Gaussian smearing. The meta-GGA r²SCAN and the screened hybrid HSE06 each relaxed all the atoms, at a fixed lattice. The learned potential PET-MAD, which knows no charge, relaxed 50 starts of the bare defect and 46 with the passivant, and proposed their forms. Rough neutral single points, and then the relaxed states' orbitals, suggested which charges could be stable with the Fermi level between about -0.5 and 7.0 eV on HSE06's scale below. No charge past ±4 was tried, nor past ±2 in a cell that differs from the clean one only by an O atom or an added H. r²SCAN relaxed the likeliest forms, and any that were built by rule, with the charge +2, +1, 0 or −1 when bare and +1 or 0 with the passivant. In each charge that the bare defect or the passivated one held, it also relaxed any new form among the lowest two that another learned potential found from those forms and 32 or more distortions. For the bare and the passivated defect that search had two rounds, whose starts and forms are counted together, repeats included. The second had more and other distortions, and handed up to twice as many forms to r²SCAN. HSE06 relaxed the lowest of them, and further starts. Each charge's lowest state was then solved again with a free spin and a search for lower electronic states. A charge counts only if it stays at the defect, and its periodic images are removed by this study's own solution of Komsa and Pasquarello's model for layered dielectrics. The single points are only of the charges that HSE06 holds. So small a cell can't show a shallow level. A layer's band edges are calculated apart, in the same functional on a k-mesh, and lined up by the potential at its inner atoms. They are the bulk material's, and lack a thin layer's confinement, though a monolayer's are those of the lone sheet. A crystal's have r²SCAN's shift from spin–orbit coupling, which nothing else has, and a glass's lie in the tails of its bands. No energy has vibrations or temperature.", "known_errors": "Against 10 measured activation energies of H₂'s reaction with dangling bonds and of the H's loss, with zero-point terms, HSE06 was 0.35 eV off on average (16% of their size). That missed our marks, but beat predicting no change between like cases. The others' mean misses were: HISS 0.36 eV (17%), r²SCAN 0.39 eV (18%). At the Si and Ge of a channel, its barriers counted from H₂ in the gas were on average 0.33 eV too low (21%), and its energies to free an H atom 0.48 eV too high (18%). Some of the measured barriers count from H₂ dissolved in the oxide, which could move that first error by 0.1 eV (6%) either way. Those are all in Si, SiGe, SiC or SiO₂, and no other material's, passivant's or step's energy was checked. r²SCAN's anharmonic X–H stretches were on average 2.6% from 12 measured ones, some of them on free surfaces. That failed our check, as it did no better between like cases than predicting no change. Against 10 measured levels of dangling bonds at Si and SiC under SiO₂, HSE06 was 0.58 eV off on average (28% of the gap). That failed our check, as it did no better between like cases than predicting no change. On Si its +1/0 levels were on average 0.31 eV too low (28%), and its 0/−1 levels 0.13 eV too high (12%). On SiC those of a C adatom over a second-layer C, which may not be the measured centre, were 2.01 eV too high (62%). Against 46 measured levels of main-group defects in bulk crystals, placed in the middle of such stacks' channels, HSE06 gave a value for 43, and was 0.13 eV off on average (7% of the gap). That missed our marks, but beat predicting no change between like cases. Against 24 measured levels of transition metals placed likewise, HSE06 was 0.18 eV off on average (13% of the gap). That passed our check. Against 9 measured levels in insulators, which are less surely assigned, HSE06 gave a value for 7, and was 0.54 eV off on average (8% of the insulator's calculated gap), mostly too low. That missed our marks, but beat predicting no change between like cases. Against 36 measured valence offsets at insulators, HSE06 was 0.73 eV off on average (36% of their size), mostly too low. That missed our marks, but beat predicting no change between like cases. HSE06's isotropic hyperfine couplings were a median of 22% from 9 measured ones. That missed our marks, but beat predicting no change between like cases. A 4×4 k-mesh moved r²SCAN's formation energies of seven defects by up to 0.03 eV (about 1%) in a stack on Si that is 12 Å wide, and a Si vacancy's by 0.18 eV (about 5%) in one of 11 Å. The search for forms had one round unless the method says two, and it can miss a lower one, above all in a glass. After one round, a harder search put some charge over 0.1 eV lower in r²SCAN in 18 of 70 random defects, by 0.55 eV on average (19% of those formation energies) and up to 1.3. After two, a third round did so in 8 of 50 others, by 0.47 eV on average (23% of those formation energies) and up to 1.0. A state with fewer than two unpaired electrons had our DFT code's light search for lower electronic states, and its standard one lowered none of 180 such states. In 139 defects, VASP's r²SCAN levels on the same structures differed by 0.02 eV on average (0.8% of the first layer's HSE06 gap). In 73 cases drawn at random, a wider search from another seed found a passivated form over 0.1 eV lower in r²SCAN for 21, by up to 3.44 eV (74% of its binding energy). In 69 cases, VASP's r²SCAN binding energy on the same structures differed by 0.03 eV on average (0.5%).", "notes": ["The lone interstitial: In HSE06's charge −1 it brings the new bonds Al5–O89, Al15–O217, Al26–O188, Al30–F236, Al38–O81, Al44–F236 and Al51–O191. Charge +1 is lower in part of the gap, with holes in a new bond between two of the stack's anions beside the F.", "Bare: In r²SCAN charge +2 lies 0.68 eV lower, by its relaxation alone, once the defect has moved to a site nearby, which isn't counted here.", "Bare: In HSE06 these atoms have left their sites in the clean stack, by up to 1.9 Å: in charge +2, Al8. The energies and levels of such a charge include that rearrangement.", "Bare: No vacancy was annealed. An ionic glass can close up around an ionised one, so charge +2 may reach lower forms, which would raise its levels. In two bulk cells of amorphous IGZO, anneals gained 0.5 to 0.9 eV, though much of that may have been the glass's own ageing.", "With the passivant: Other charges were tried only in r²SCAN, which gave none that HSE06 took up. This cell can't show a shallow level."], "conventions": "Edges, levels and orbitals count from each functional's own valence edge of amorphous Al₂O₃, where that layer comes nearest to the bare defect, though a lone interstitial inside that layer counts from the edge at its own place. A built-in field makes that edge vary with depth, which moves any energy that changes the charge. A binding energy is what it takes to remove the passivant, and a reaction energy is negative where passivation gives energy off. An energy at an edge or at mid-gap has the Fermi level there in amorphous Al₂O₃, and each defect in its lowest held charge. Atoms keep their numbers in the clean stack, added ones follow those, and z runs across the layers. Each near atom is at its periodic image nearest the defect, so a bond may cross the cell's edge. An IAO charge is an atom's charge in our DFT code's intrinsic atomic orbitals.", "band_edges_eV": {"HSE06": {"amorphous Al₂O₃": {"valence": 0.0, "conduction": 5.44}, "amorphous SiO₂": {"valence": -0.52, "conduction": 6.95}}, "HISS": {"amorphous Al₂O₃": {"valence": 0.0, "conduction": 6.51}, "amorphous SiO₂": {"valence": -0.51, "conduction": 8.03}}, "TASK": {"amorphous Al₂O₃": {"valence": 0.0, "conduction": 6.12}, "amorphous SiO₂": {"valence": -0.52, "conduction": 7.97}}, "r²SCAN": {"amorphous Al₂O₃": {"valence": 0.0, "conduction": 4.37}, "amorphous SiO₂": {"valence": -0.51, "conduction": 5.85}}}, "binding_energy_eV": {"against a free F atom": {"with both in charge +1": {"HSE06": 7.05, "HISS": 7.37, "r²SCAN": 7.32}, "at mid-gap": {"r²SCAN": 6.51}, "at the conduction edge": {"HSE06": 5.02, "HISS": 5.04, "r²SCAN": 5.58}}, "against interstitial F, as found at one place 5.1 Å into the amorphous Al₂O₃": {"at the conduction edge, with that as the fluoride ion": {"HSE06": -1.79, "r²SCAN": -1.33}}}, "effect on the gap of amorphous Al₂O₃": {"bare, it has a deep level in the gap; with the passivant, it has the charge +1 across the gap, as a fixed charge or an ionised donor": ["HSE06", "HISS", "r²SCAN"]}, "lowest_held_charges_as_the_Fermi_level_rises_through_that_gap": {"bare": {"HSE06": ["+2", "0"], "HISS": ["+2", "0"], "TASK": ["+2", "0"], "r²SCAN": ["+2", "0"]}, "passivated": {"HSE06": ["+1"], "HISS": ["+1"], "r²SCAN": ["+1"]}}, "charge_transition_levels_eV": {"bare": {"+2/+1, which are never the lowest together in HSE06": {"TASK": 4.13, "r²SCAN": 3.0}, "+2/0": {"HSE06": 3.61, "HISS": 4.29, "TASK": 3.52, "r²SCAN": 2.81}, "+1/0, which are never the lowest together in HSE06": {"HSE06": 3.41, "HISS": 4.18, "r²SCAN": 2.63}}, "passivated": "No deep level was found."}, "agreement_of_the_functionals": {"spread_of_the_binding_energy_at_mid-gap": "0.55 eV, or 9% of HSE06's binding energy", "all_give_the_reaction_with_the_elements_one_sign": true, "all_give_one_effect_on_the_gap": true}, "bare_at_mid-gap_in_HSE06": [{"charge": "+2", "net_spin_moment_mu_B": 0, "atoms": [{"atom": "Al11", "bonds_angstrom": {"O57": 1.68, "O64": 1.845, "O121": 1.892}, "bond_angles_degrees": [91.3, 103.9, 105.8, 112.9, 113.9, 127.7], "iao_charge": 1.38, "iao_charge_in_the_clean_stack": 1.37}, {"atom": "Al22", "bonds_angstrom": {"O77": 1.707, "O129": 1.781, "O219": 1.789, "O121": 1.922}, "bond_angles_degrees": [90.7, 94.3, 96.6, 108.6, 117.9, 144.0], "iao_charge": 1.39, "iao_charge_in_the_clean_stack": 1.31}, {"atom": "Al8", "bonds_angstrom": {"O125": 1.76, "O178": 1.824, "O207": 1.84, "O58": 1.916, "O218": 2.027}, "iao_charge": 1.31, "iao_charge_in_the_clean_stack": 1.31}, {"atom": "Al4", "bonds_angstrom": {"O171": 1.683, "O218": 1.859, "O224": 1.871, "O207": 1.912, "O196": 2.228}, "iao_charge": 1.4, "iao_charge_in_the_clean_stack": 1.36}, {"atom": "O178", "bonds_angstrom": {"Al8": 1.824, "Al52": 1.845, "Al13": 1.867}, "bond_angles_degrees": [105.1, 121.8, 133.1], "iao_charge": -0.88, "iao_charge_in_the_clean_stack": -0.91}, {"atom": "O77", "bonds_angstrom": {"Si148": 1.591, "Al22": 1.707}, "bond_angles_degrees": [119.5], "iao_charge": -0.96, "iao_charge_in_the_clean_stack": -0.9}, {"atom": "O116", "bonds_angstrom": {"Al52": 1.738, "Al9": 1.872, "Al47": 1.921}, "bond_angles_degrees": [87.9, 109.0, 162.8], "iao_charge": -0.89, "iao_charge_in_the_clean_stack": -0.86}, {"atom": "Al23", "bonds_angstrom": {"O98": 1.729, "O75": 1.733, "O94": 1.77, "O218": 1.854}, "bond_angles_degrees": [88.7, 102.0, 103.6, 112.4, 118.8, 126.9], "iao_charge": 1.35, "iao_charge_in_the_clean_stack": 1.32}], "distances_across_the_defect_angstrom": {"Al11–Al22": 3.38, "Al11–Al8": 4.18, "Al22–Al8": 4.67}, "new_bonds_angstrom": {"Al4–O196": 2.23, "Al8–O58": 1.92, "Al8–O218": 2.03, "Al11–O121": 1.89}, "broken_bonds_angstrom": {"Al4–O178": 2.99, "Al8–O77": 4.0, "Al8–O116": 3.41, "Al23–O58": 2.54}, "largest_move_of_a_host_atom_angstrom": {"within 5 Å": 1.9, "beyond": 0.64}, "included_correction_for_periodic_images_eV": 0.69}], "passivated_in_HSE06": [{"charge": "+1", "net_spin_moment_mu_B": 0, "atoms": [{"atom": "F236", "bonds_angstrom": {"Al11": 1.784, "Al22": 1.909}, "bond_angles_degrees": [142.4], "iao_charge": -0.48}], "new_bonds_angstrom": {"Al22–F236": 1.91}, "largest_move_of_a_host_atom_angstrom": {"beyond": 0.15}, "included_correction_for_periodic_images_eV": 0.14, "near_atoms_angstrom": {"F236": [0.0, 0.0, 0.0], "Al11": [-0.77, 1.61, -0.09], "Al22": [0.11, -1.56, 1.09], "O121": [-0.4, -0.56, 2.42], "O60": [-0.88, 1.55, -1.85], "O77": [1.94, -1.18, 1.33], "Al32": [0.46, 0.54, -2.56], "Al8": [2.65, -0.19, -0.16], "O129": [0.6, -2.68, -0.33], "O125": [2.06, 0.36, -1.81], "O64": [0.61, 2.72, -0.04], "O179": [0.16, -1.17, -2.57], "O54": [-2.46, -1.29, 0.65], "O57": [-2.02, 1.89, 0.98], "O85": [0.66, 1.88, 2.39], "O207": [2.72, 1.37, 0.81], "Si149": [1.63, 2.48, 1.29]}}], "higher_forms_with_the_passivant": {"charge +1": {"r²SCAN": [{"eV_higher": 0.58, "net_spin_moment_mu_B": 0, "new_bonds_angstrom": {"Al8–F236": 1.96, "Al11–O128": 1.98, "Al22–F236": 1.86}}]}}, "charges_tried_and_not_held_with_the_passivant": {"r²SCAN": {"0": "an electron lay in the stack's own empty states, wholly or in part"}}, "run_times": ["r²SCAN relaxation in our DFT code, 54 runs (234 to 236 atoms): 40 to 799 s each on 16 vCPUs (AMD EPYC, AMD EPYC 9755, Intel Xeon, Intel Xeon 6975P-C).", "search of the defect's forms with the learned potential PET-MAD, 6 runs (234 to 236 atoms): 190 to 686 s each on 16 vCPUs (AMD EPYC, Intel Xeon).", "r²SCAN single point with a search for lower states in our DFT code, 12 runs (234 to 236 atoms): 66 to 268 s each on 16 vCPUs (AMD EPYC, Intel Xeon, Intel Xeon 6975P-C).", "r²SCAN rough single points on the proposed forms in our DFT code, 11 runs (234 to 236 atoms): 14 to 164 s each on 16 vCPUs (AMD EPYC, Intel Xeon).", "relaxations with a learned potential, and not DFT, 13 runs (234 to 236 atoms): 9 to 20 s each on one shared H100.", "HSE06 relaxation in our DFT code (235 atoms): 16 s on one H200.", "HSE06 single point with a search for lower states in our DFT code (235 atoms): 25 s on one H200.", "HSE06 relaxation in our DFT code, 9 runs (234 to 236 atoms): 133 to 715 s each on 16 vCPUs (AMD EPYC, Intel Xeon).", "HSE06 single point with a search for lower states in our DFT code, 7 runs (234 to 236 atoms): 615 to 1,070 s each on 16 vCPUs (AMD EPYC, Intel Xeon).", "HISS single point with a search for lower states in our DFT code, 2 runs (234 to 235 atoms): 971 to 1,098 s each on 16 vCPUs (AMD EPYC, Intel Xeon).", "HISS single point with a search for lower states in our DFT code, 3 runs (234 to 235 atoms): 36 to 64 s each on one H200.", "TASK single point with a search for lower states in our DFT code, 4 runs (234 to 235 atoms): 71 to 227 s each on 16 vCPUs (AMD EPYC, Intel Xeon)."]}